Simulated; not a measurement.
{"formula": "Ta5Mo4Au", "space_group": "P4/mmm", "property": "Bader charges", "method": {"name": "r²SCAN, with Bader's analysis of the density", "program": "our DFT code", "known_error": "In our tests on over 100 crystals, our DFT code's and VASP's mean charges of an element differed by 0.01 e in the median, and by about 0.3 e at most, in perchlorates, where our DFT code's match a calculation with all the electrons."}, "notes": ["Sites are numbered by element in the order of the structure's list, and are given only where an element's atoms differ by 0.05 e or more.", "A Bader charge is not an oxidation state: in a salt it's usually smaller, and in an alloy it also counts how the atoms share the space.", "Our own script averages the atoms' charges, and gives any maximum of the density on a bond between two like atoms of a non-metal or metalloid to those atoms.", "Electrons between the atoms, as in an electride, count as an atom's unless the density has a maximum there.", "The values leave out spin–orbit coupling."], "structure": {"cell": {"a": 3.252, "c": 15.999}, "sites": [["Ta", "1a", 0, 0, 0], ["Ta", "2g", 0, 0, 0.1992], ["Ta", "2g", 0, 0, 0.3921], ["Mo", "2h", 0.5, 0.5, 0.0997], ["Mo", "2h", 0.5, 0.5, 0.301], ["Au", "1d", 0.5, 0.5, 0.5]], "relaxed_in": "r²SCAN", "starting_structure": "a calculated one from the Alexandria database"}, "values": {"mean_charges_e": {"Ta": 0.71, "Mo": -0.56, "Au": -1.33}, "charges_of_unlike_sites_e": {"Ta1": 0.57, "Ta2": 0.61, "Ta3": 0.89}, "mean_basin_volumes_Å3": {"Ta": 15.4, "Mo": 17.8, "Au": 21.3}}, "ground_state": {"method": "r²SCAN", "program": "our DFT code", "energy_above_hull_meV_per_atom": 42, "magnetic_order": "none"}, "run_times": {"this_property": ["Our DFT code, r²SCAN single point with Bader charges (10 atoms, 512 k-points): 45 s on 4 vCPUs (AMD EPYC)."]}}